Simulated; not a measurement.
{"formula": "Mn2Te3O8", "space_group": "C2/c", "property": "infrared spectrum", "method": {"name": "r²SCAN+U (U = 1.7 eV on Mn), from the harmonic vibrations at Γ and the Born charges, with those charges from Berry phases, and with the electronic permittivity in HSE06", "program": "dft", "known_error": "In our tests of r²SCAN on 200 measured infrared and Raman lines of 41 crystals, half of the frequencies were within 1.6% and nine in ten within 7%, soft ones worst, but no intensity was compared with a measurement; none of those tests was on a magnet."}, "notes": ["By symmetry, the optical modes are 19Ag + 20Bg, seen in Raman spectra alone; and 18Au + 18Bu, seen in infrared spectra alone.", "Only a few kinds of bond are examined in naming a mode's motion, so it may also stretch others.", "The lines are at their harmonic, transverse frequencies. Stability away from Γ wasn't calculated. Intensities are areas, averaged over directions and for a mole of the formula as it's written. A relative one has the largest as 100, and is null where symmetry forbids the line. Brackets give the direction of the field that is absorbed. Only the main shares of the kinetic energy are given.", "The values leave out spin–orbit coupling.", "The remaining notes are on the crystal's structure and ground state.", "In our tests on oxides, the gap in r²SCAN with a U missed measured ones by 0.5 eV on average, and was about as often too wide as too narrow.", "r²SCAN+U can choose the wrong magnetic order, or give one to a crystal that really has none."], "caution": "Some of these results are doubtful; see the notes after them.", "values": {"infrared_active_lines": 36, "strongest_line_cm-1": 693, "its_intensity_km_per_mol": 1215, "total_intensity_km_per_mol": 9277, "highest_polar_longitudinal_frequency_cm-1": 768, "lines": [{"frequency_cm-1": 51, "symmetry": "Ag", "relative_intensity": null, "raman_active": true, "kinetic_energy": "Te 64%, O 20%, Mn 16%"}, {"frequency_cm-1": 54, "symmetry": "Bg", "relative_intensity": null, "raman_active": true, "kinetic_energy": "Te 52%, Mn 26%, O 22%"}, {"frequency_cm-1": 57, "symmetry": "Bu (⊥ b)", "relative_intensity": 0, "raman_active": false, "kinetic_energy": "Te 61%, O 27%"}, {"frequency_cm-1": 72, "symmetry": "Bg", "relative_intensity": null, "raman_active": true, "kinetic_energy": "Te 86%"}, {"frequency_cm-1": 76, "symmetry": "Au (∥ b)", "relative_intensity": 0, "raman_active": false, "kinetic_energy": "Te 73%, O 26%"}, {"frequency_cm-1": 96, "symmetry": "Bu (⊥ b)", "relative_intensity": 12, "raman_active": false, "kinetic_energy": "Te 46%, Mn 36%, O 18%"}, {"frequency_cm-1": 98, "symmetry": "Au (∥ b)", "relative_intensity": 0, "raman_active": false, "kinetic_energy": "Te 63%, O 25%"}, {"frequency_cm-1": 103, "symmetry": "Bg", "relative_intensity": null, "raman_active": true, "kinetic_energy": "Te 61%, O 22%, Mn 17%"}, {"frequency_cm-1": 105, "symmetry": "Ag", "relative_intensity": null, "raman_active": true, "kinetic_energy": "Te 55%, Mn 29%, O 16%"}, {"frequency_cm-1": 108, "symmetry": "Bg", "relative_intensity": null, "raman_active": true, "kinetic_energy": "Te 65%, O 30%"}, {"frequency_cm-1": 110, "symmetry": "Bu (⊥ b)", "relative_intensity": 16, "raman_active": false, "kinetic_energy": "O 58%, Te 35%"}, {"frequency_cm-1": 116, "symmetry": "Ag", "relative_intensity": null, "raman_active": true, "kinetic_energy": "Te 56%, O 32%"}, {"frequency_cm-1": 125, "symmetry": "Bg", "relative_intensity": null, "raman_active": true, "kinetic_energy": "O 59%, Te 22%, Mn 20%"}, {"frequency_cm-1": 128, "symmetry": "Bu (⊥ b)", "relative_intensity": 26, "raman_active": false, "kinetic_energy": "Te 56%, O 26%, Mn 17%"}, {"frequency_cm-1": 128, "symmetry": "Au (∥ b)", "relative_intensity": 2, "raman_active": false, "kinetic_energy": "Te 45%, Mn 31%, O 24%"}, {"frequency_cm-1": 138, "symmetry": "Ag", "relative_intensity": null, "raman_active": true, "kinetic_energy": "Mn 50%, Te 29%, O 22%"}, {"frequency_cm-1": 139, "symmetry": "Au (∥ b)", "relative_intensity": 3, "raman_active": false, "kinetic_energy": "O 38%, Mn 32%, Te 30%"}, {"frequency_cm-1": 148, "symmetry": "Bg", "relative_intensity": null, "raman_active": true, "kinetic_energy": "Mn 47%, O 33%, Te 19%"}, {"frequency_cm-1": 150, "symmetry": "Bu (⊥ b)", "relative_intensity": 10, "raman_active": false, "kinetic_energy": "O 62%, Te 24%"}, {"frequency_cm-1": 158, "symmetry": "Bu (⊥ b)", "relative_intensity": 39, "raman_active": false, "kinetic_energy": "O 70%, Te 24%"}, {"frequency_cm-1": 162, "symmetry": "Au (∥ b)", "relative_intensity": 5, "raman_active": false, "kinetic_energy": "Mn 53%, O 37%"}, {"frequency_cm-1": 166, "symmetry": "Ag", "relative_intensity": null, "raman_active": true, "kinetic_energy": "Te 60%, O 39%"}, {"frequency_cm-1": 173, "symmetry": "Bg", "relative_intensity": null, "raman_active": true, "kinetic_energy": "Te 49%, O 32%, Mn 18%"}, {"frequency_cm-1": 184, "symmetry": "Ag", "relative_intensity": null, "raman_active": true, "kinetic_energy": "Mn 56%, O 28%, Te 16%"}, {"frequency_cm-1": 190, "symmetry": "Au (∥ b)", "relative_intensity": 10, "raman_active": false, "kinetic_energy": "Mn 39%, O 38%, Te 23%"}, {"frequency_cm-1": 195, "symmetry": "Ag", "relative_intensity": null, "raman_active": true, "kinetic_energy": "Mn 43%, Te 33%, O 24%"}, {"frequency_cm-1": 199, "symmetry": "Bu (⊥ b)", "relative_intensity": 97, "raman_active": false, "kinetic_energy": "O 42%, Mn 36%, Te 23%"}, {"frequency_cm-1": 213, "symmetry": "Au (∥ b)", "relative_intensity": 3, "raman_active": false, "kinetic_energy": "O 74%, Mn 23%"}, {"frequency_cm-1": 218, "symmetry": "Bg", "relative_intensity": null, "raman_active": true, "kinetic_energy": "O 67%, Te 18%, Mn 15%"}, {"frequency_cm-1": 225, "symmetry": "Au (∥ b)", "relative_intensity": 13, "raman_active": false, "kinetic_energy": "Mn 55%, Te 25%, O 20%"}, {"frequency_cm-1": 226, "symmetry": "Bg", "relative_intensity": null, "raman_active": true, "kinetic_energy": "Mn 64%, O 23%"}, {"frequency_cm-1": 238, "symmetry": "Ag", "relative_intensity": null, "raman_active": true, "kinetic_energy": "Mn 46%, O 36%, Te 19%"}, {"frequency_cm-1": 241, "symmetry": "Bu (⊥ b)", "relative_intensity": 19, "raman_active": false, "kinetic_energy": "Mn 60%, O 32%"}, {"frequency_cm-1": 252, "symmetry": "Ag", "relative_intensity": null, "raman_active": true, "kinetic_energy": "O 74%, Mn 24%"}, {"frequency_cm-1": 256, "symmetry": "Bg", "relative_intensity": null, "raman_active": true, "kinetic_energy": "Mn 59%, Te 25%, O 16%"}, {"frequency_cm-1": 261, "symmetry": "Bu (⊥ b)", "relative_intensity": 21, "raman_active": false, "kinetic_energy": "Mn 55%, O 26%, Te 20%"}, {"frequency_cm-1": 271, "symmetry": "Bu (⊥ b)", "relative_intensity": 30, "raman_active": false, "kinetic_energy": "O 72%"}, {"frequency_cm-1": 279, "symmetry": "Bg", "relative_intensity": null, "raman_active": true, "kinetic_energy": "O 76%, Te 15%"}, {"frequency_cm-1": 284, "symmetry": "Au (∥ b)", "relative_intensity": 16, "raman_active": false, "kinetic_energy": "O 75%, Mn 18%"}, {"frequency_cm-1": 287, "symmetry": "Ag", "relative_intensity": null, "raman_active": true, "kinetic_energy": "O 89%"}, {"frequency_cm-1": 298, "symmetry": "Bg", "relative_intensity": null, "raman_active": true, "kinetic_energy": "O 87%"}, {"frequency_cm-1": 304, "symmetry": "Ag", "relative_intensity": null, "raman_active": true, "kinetic_energy": "O 76%, Te 17%"}, {"frequency_cm-1": 323, "symmetry": "Au (∥ b)", "relative_intensity": 0, "raman_active": false, "kinetic_energy": "O 90%"}, {"frequency_cm-1": 335, "symmetry": "Bg", "relative_intensity": null, "raman_active": true, "kinetic_energy": "O 78%, Te 19%"}, {"frequency_cm-1": 341, "symmetry": "Ag", "relative_intensity": null, "raman_active": true, "kinetic_energy": "O 90%"}, {"frequency_cm-1": 342, "symmetry": "Bu (⊥ b)", "relative_intensity": 42, "raman_active": false, "kinetic_energy": "O 89%"}, {"frequency_cm-1": 359, "symmetry": "Au (∥ b)", "relative_intensity": 23, "raman_active": false, "kinetic_energy": "O 85%"}, {"frequency_cm-1": 376, "symmetry": "Bu (⊥ b)", "relative_intensity": 13, "raman_active": false, "kinetic_energy": "O 85%"}, {"frequency_cm-1": 386, "symmetry": "Au (∥ b)", "relative_intensity": 3, "raman_active": false, "kinetic_energy": "O 92%"}, {"frequency_cm-1": 393, "symmetry": "Bg", "relative_intensity": null, "raman_active": true, "kinetic_energy": "O 87%"}, {"frequency_cm-1": 393, "symmetry": "Ag", "relative_intensity": null, "raman_active": true, "kinetic_energy": "O 90%"}, {"frequency_cm-1": 438, "symmetry": "Bu (⊥ b)", "relative_intensity": 19, "raman_active": false, "kinetic_energy": "O 90%"}, {"frequency_cm-1": 441, "symmetry": "Au (∥ b)", "relative_intensity": 20, "raman_active": false, "kinetic_energy": "O 95%"}, {"frequency_cm-1": 447, "symmetry": "Ag", "relative_intensity": null, "raman_active": true, "kinetic_energy": "O 95%"}, {"frequency_cm-1": 471, "symmetry": "Bg", "relative_intensity": null, "raman_active": true, "kinetic_energy": "O 94%"}, {"frequency_cm-1": 484, "symmetry": "Au (∥ b)", "relative_intensity": 30, "raman_active": false, "kinetic_energy": "O 91%"}, {"frequency_cm-1": 493, "symmetry": "Bu (⊥ b)", "relative_intensity": 33, "raman_active": false, "kinetic_energy": "O 95%"}, {"frequency_cm-1": 506, "symmetry": "Ag", "relative_intensity": null, "raman_active": true, "kinetic_energy": "O 96%"}, {"frequency_cm-1": 515, "symmetry": "Bg", "relative_intensity": null, "raman_active": true, "kinetic_energy": "O 97%"}, {"frequency_cm-1": 519, "symmetry": "Bu (⊥ b)", "relative_intensity": 81, "raman_active": false, "kinetic_energy": "O 96%", "motion": "stretches Te–O"}, {"frequency_cm-1": 559, "symmetry": "Bg", "relative_intensity": null, "raman_active": true, "kinetic_energy": "O 94%", "motion": "stretches Te–O"}, {"frequency_cm-1": 588, "symmetry": "Au (∥ b)", "relative_intensity": 8, "raman_active": false, "kinetic_energy": "O 95%", "motion": "stretches Te–O"}, {"frequency_cm-1": 617, "symmetry": "Ag", "relative_intensity": null, "raman_active": true, "kinetic_energy": "O 96%", "motion": "stretches Te–O"}, {"frequency_cm-1": 626, "symmetry": "Ag", "relative_intensity": null, "raman_active": true, "kinetic_energy": "O 93%", "motion": "stretches Te–O"}, {"frequency_cm-1": 627, "symmetry": "Bg", "relative_intensity": null, "raman_active": true, "kinetic_energy": "O 92%", "motion": "stretches Te–O"}, {"frequency_cm-1": 636, "symmetry": "Bu (⊥ b)", "relative_intensity": 19, "raman_active": false, "kinetic_energy": "O 89%", "motion": "stretches Te–O"}, {"frequency_cm-1": 660, "symmetry": "Au (∥ b)", "relative_intensity": 22, "raman_active": false, "kinetic_energy": "O 92%", "motion": "stretches Te–O"}, {"frequency_cm-1": 684, "symmetry": "Bg", "relative_intensity": null, "raman_active": true, "kinetic_energy": "O 92%", "motion": "stretches Te–O"}, {"frequency_cm-1": 693, "symmetry": "Bu (⊥ b)", "relative_intensity": 100, "raman_active": false, "kinetic_energy": "O 91%", "motion": "stretches Te–O"}, {"frequency_cm-1": 716, "symmetry": "Ag", "relative_intensity": null, "raman_active": true, "kinetic_energy": "O 92%", "motion": "stretches Te–O"}, {"frequency_cm-1": 718, "symmetry": "Bu (⊥ b)", "relative_intensity": 7, "raman_active": false, "kinetic_energy": "O 92%", "motion": "stretches Te–O"}, {"frequency_cm-1": 734, "symmetry": "Au (∥ b)", "relative_intensity": 8, "raman_active": false, "kinetic_energy": "O 92%", "motion": "stretches Te–O"}, {"frequency_cm-1": 744, "symmetry": "Ag", "relative_intensity": null, "raman_active": true, "kinetic_energy": "O 92%", "motion": "stretches Te–O"}, {"frequency_cm-1": 745, "symmetry": "Au (∥ b)", "relative_intensity": 12, "raman_active": false, "kinetic_energy": "O 92%", "motion": "stretches Te–O"}, {"frequency_cm-1": 755, "symmetry": "Bg", "relative_intensity": null, "raman_active": true, "kinetic_energy": "O 89%", "motion": "stretches Te–O"}]}, "structure": {"cell": {"a": 12.933, "b": 5.411, "c": 11.917, "beta": 97.97}, "sites": [["Mn", "8f", 0.2294, 0.1991, 0.3511], ["Te", "4e", 0, 0.8606, 0.25], ["Te", "8f", 0.1378, 0.1878, 0.0573], ["O", "8f", 0.0762, 0.0756, 0.3528], ["O", "8f", 0.1157, 0.113, 0.6416], ["O", "8f", 0.1967, 0.3598, 0.1874], ["O", "8f", 0.239, 0.4848, 0.9722]], "relaxed_in": "r²SCAN+U (U = 1.7 eV on Mn)", "starting_structure": "a calculated one from the Materials Project"}, "ground_state": {"method": "r²SCAN+U", "program": "dft", "energy_above_hull_meV_per_atom": 0, "magnetic_order": "antiferromagnetic"}, "notes_on_the_results": {"notes": ["The field's k-mesh was a little too coarse. So HSE06's response is corrected by half of the change that PBEsol+U shows from that mesh to a converged one, since HSE06's electronic permittivity changed by about that share in our tests. Uncorrected, the mean electronic permittivity is 3.73. In our tests HSE06's electronic permittivity was 5% below the measured one in MnO, and 7 to 25% below PBEsol+U's in four oxides.", "The second strongest line, at 199 cm⁻¹, is 97% as strong as the strongest, so a small error could make them change places.", "The Born charges, as means over directions and each element's atoms, are 2.49 for Mn, 3.70 for Te and −2.01 for O. A line's dipole needn't follow from the mean Born charges, since their principal values run from 2.03 to 2.93 for Mn, from 1.34 to 6.28 for Te and from −4.22 to −0.91 for O."]}, "run_times": {"this_property": ["r²SCAN+U finite-difference Γ-point phonons with their ground state (52 atoms, 24 k-points, spin-polarised): 2.0 h on 16 vCPUs (AMD EPYC).", "r²SCAN+U single point with Berry-phase polarisation, 29 runs (52 atoms, 54 k-points, spin-polarised): 6.0 to 15 min each on 32 vCPUs, summing to 5.4 h.", "r²SCAN+U single point with Berry-phase polarisation, 11 runs (52 atoms, 54 k-points, spin-polarised): 83 to 85 s each on one H100 GPU, summing to 15 min.", "HSE06 single point (52 atoms, 8 k-points, spin-polarised): 2.9 min on 16 vCPUs (Intel Xeon).", "HSE06 DFPT permittivity and Born charges with their ground state (52 atoms, 8 k-points, spin-polarised): 15 h on 32 vCPUs (AMD EPYC).", "PBEsol+U single point, 2 runs (52 atoms, spin-polarised): 49 s (12 k-points) and 82 s (48 k-points) on 4 vCPUs.", "PBEsol+U single point with band energies, 2 runs (52 atoms, 48 k-points, spin-polarised): 5 s (bands at 46 k-points) and 6 s (bands at 71 k-points) on one H100 GPU.", "PBEsol+U single point with band energies, 2 runs (52 atoms, 48 k-points, spin-polarised): 36 s (bands at 9 k-points) and 62 s (bands at 33 k-points) on 16 vCPUs (AMD EPYC).", "PBEsol+U DFPT permittivity and Born charges with their ground state (52 atoms, 8 k-points, spin-polarised): 1.8 min on one H100 GPU.", "PBEsol+U DFPT permittivity and Born charges with their ground state (52 atoms, 24 k-points, 64-point k-mesh for the field's response in a reduced basis, spin-polarised): 14 min on 32 vCPUs (AMD EPYC).", "Together these used 679 vCPU-hours and 17 min of an H100."]}}